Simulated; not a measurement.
{"formula": "Ba2YCu3O7", "space_group": "Pmmm", "property": "the elastic constants, and the bulk, shear and Young's moduli", "method": {"name": "small strains, starting from the crystal as relaxed in r²SCAN+rVV10", "program": "our DFT code", "run_in": "r²SCAN+rVV10", "as_run": ["Our DFT code strained the relaxed crystal, in r²SCAN+rVV10."], "by_quantity": ["bulk modulus: r²SCAN+rVV10, Hill's mean"], "in_general": "The cell is strained slightly along each independent direction, its atoms are relaxed, and the elastic constants are read from the stresses, in the ground state's own method and magnetic order. The moduli are Hill's means for a dense polycrystal at 0 K. They say how a perfect crystal gives at first, and nothing of when it yields or breaks. Our DFT code, VASP or ABINIT gives the forces and stresses, and our own scripts fit the constants to them. Outside our DFT code they also relax the atoms, and they correct VASP's stress for its cutoff.", "caveats": ["The ground state's runs didn't search the filling of the open d or f shell, so a state of lower energy, perhaps with a gap, may have been missed."]}, "notes": ["Our DFT code strained the relaxed crystal, in r²SCAN+rVV10."], "structure": {"cell": {"a": 3.809, "b": 3.859, "c": 11.55}, "sites": [["Ba", "2q", 0, 0, 0.3179], ["Y", "1a", 0, 0, 0], ["Cu", "1h", 0.5, 0.5, 0.5], ["Cu", "2t", 0.5, 0.5, 0.1461], ["O", "1d", 0.5, 0, 0.5], ["O", "2r", 0, 0.5, 0.1227], ["O", "2s", 0.5, 0, 0.1229], ["O", "2t", 0.5, 0.5, 0.3401]], "relaxed_in": "r²SCAN+rVV10", "starting_structure": "a measured one from the Crystallography Open Database"}, "values": {"bulk_modulus_in_GPa": 134, "shear_modulus_in_GPa": 68, "Young's_modulus_in_GPa": 176}, "notes_on_the_results": {"notes": ["Elastic constants in GPa (atoms relaxed under strains of about 2%, x along a and y in the plane of a and b): C₁₁ = 247, C₁₂ = 131, C₁₃ = 72.8, C₂₂ = 277, C₂₃ = 68.7, C₃₃ = 180, C₄₄ = 60.5, C₅₅ = 50.1, C₆₆ = 100.", "A polycrystal, by Hill's mean: bulk modulus 134 GPa, shear modulus 68.5 GPa, Young's modulus 176 GPa, Poisson's ratio 0.28."]}, "run_times": {"this_calculation": ["Our DFT code, r²SCAN+rVV10 relaxation in a fixed cell for the elastic constants, 7 runs (26 atoms, 10×10×10 k-mesh, spin-polarised): from 22 min (5 steps) to 63 min (7 steps) on 16 vCPUs, summing to 4.6 h."]}}